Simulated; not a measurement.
{"formula": "RbTa2Se4", "space_group": "C2/m", "property": "electric field gradients and quadrupole couplings", "method": {"name": "r²SCAN+rVV10", "program": "dft", "known_error": "In our tests on 74 crystals, none a known magnet or with a U, 83 quadrupole couplings lay typically 10% from the measured ones, but small ones can be far off, and in four salts with nearly degenerate d orbitals Fe's Mössbauer splittings were mostly 1.6 to 3 times too large."}, "notes": ["The gradients are for atoms at rest. Vzz is the tensor's principal value of largest size. A coupling is the size of eQVzz/h, for the isotope's tabulated quadrupole moment Q (Stone, IAEA, INDC(NDS)-0833, 2021). A site's number counts its element's sites in the structure's order.", "Spin–orbit coupling is left out, which can move the gradients at and beside Ta. In our tests it moved some heavy elements' by next to nothing, and Bi's in Bi₂Se₃ by over half.", "The gradients are those of the magnetic state, whose order, uneven filling of the orbitals or slight distortion can give a site a gradient or an asymmetry that the structure's symmetry forbids. Where it makes a site's atoms differ, the largest is given. An NQR line leaves out the hyperfine field of that order, which would split it."], "caution": "Some of these results are doubtful; see the notes after them.", "structure": {"cell": {"a": 16.934, "b": 3.571, "c": 6.181, "beta": 102.66}, "sites": [["Rb", "2a", 0, 0, 0], ["Ta", "4i", 0.253, 0, 0.3026], ["Se", "4i", 0.1401, 0, 0.5263], ["Se", "4i", 0.3319, 0, 0.9669]], "relaxed_in": "r²SCAN+rVV10", "starting_structure": "a calculated one from the Alexandria database"}, "values": {"sites": {"Rb": {"Vzz_1e21_V_per_m2": -8.11, "asymmetry": 0.2, "Vzz_axis": "at 33° to its shortest bond (to Se)", "isotope": "87Rb", "quadrupole_coupling_size_MHz": 26.2, "highest_NQR_line_MHz": 13.2}, "Ta": {"Vzz_1e21_V_per_m2": 9.0, "asymmetry": 0.62, "isotope": "181Ta", "quadrupole_coupling_size_MHz": 690, "highest_NQR_line_MHz": 142}, "Se1": {"Vzz_1e21_V_per_m2": 2.51, "asymmetry": 0.77}, "Se2": {"Vzz_1e21_V_per_m2": -7.25, "asymmetry": 0.1}}}, "ground_state": {"method": "r²SCAN+rVV10", "program": "dft", "energy_above_hull_meV_per_atom": 73, "magnetic_order": "antiferromagnetic"}, "notes_on_the_results": {"notes": ["At Ta, Se1 and Se2, a coarser mesh of k-points may change the gradient by up to a quarter, or by 0.04 × 10²¹ V/m² where it is small.", "The remaining notes are on the crystal's structure and ground state.", "The crystal lies 73 meV per atom above another structure of this formula, one from our own calculations in space group P-6m2.", "Only some starts reach its moments, and DFT often gives such a metal moments that the real one lacks, so this one's may not be real.", "In its magnetic order, a distortion strains the crystal by up to 0.2% and shifts atoms by up to 0.03 Å, which is averaged out in the structure that is given."]}, "run_times": {"this_property": ["r²SCAN+rVV10 single point with electric field gradients, 2 runs (14 atoms, spin-polarised): 99 s (245 k-points) and 4.0 min (567 k-points) on 16 vCPUs (Intel Xeon)."]}}